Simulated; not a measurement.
{"formula": "BaTe", "space_group": "Fm-3m", "property": "point defect", "of": {"defect": "La on Ba's site"}, "method": {"name": "r²SCAN+rVV10 supercell at one k-point, searched from several starting structures in PBEsol, corrected for its size, and set against HSE06's band edges", "program": "VASP 6.6.1, with our DFT code for the band edges and the permittivity, and pydefect 0.10.1 for the correction", "known_error": "Twenty donors' levels were 0.15 eV from measured ones on average, but the seven deeper than 0.1 eV were 0.4 off and the worst 1.4; formation energies were 0.5 eV off for Schottky and Frenkel pairs, nearly all in halides, and a like calculation of neutral oxygen vacancies was 0.8 eV off."}, "notes": ["Charges from +1 to −1 were calculated, in a supercell of 54 atoms whose images lie 14.9 Å apart. There, at one mean-value k-point, away from Γ, VASP relaxed nine defect structures with PBEsol, and then, with r²SCAN+rVV10, the best at each charge that the defect held. A relaxation stops, often at its first step in the second functional, once it is predicted to gain under 4 meV more in the first or 8 meV in the second, and that gain is counted. One that runs out of steps may have up to 50 meV left. The size correction (after Kumagai and Oba) uses a static permittivity of 11.1.", "Only the nearest neighbours are listed, so longer bonds may be left out.", "The remaining notes are on the crystal's structure and ground state.", "The gap in r²SCAN+rVV10 is typically 20 to 30% too narrow, by our tests.", "With spin–orbit coupling a gap in r²SCAN+rVV10 is usually too narrow, so it needn't be nearer the real one than the gap without."], "caution": "Some of these results are doubtful; see the notes after them.", "values": {"host_band_gap_eV": 2.3, "stable_charges": [1, 0], "transition_levels": [{"charges": "+1/0", "above_valence_band_eV": 2.26, "below_conduction_band_eV": 0.04, "kind": "shallow donor"}], "formation_energy_with_fermi_level_at_valence_band_top_eV": {"+1": -1.88, "0": 0.38}, "formation_energy_with_fermi_level_in_mid_gap_eV": -0.73, "growth_for_these_energies": {"favours_the_defect": "most", "chemical_potentials_from_elements_at_0_K_eV": {"La": -0.03, "Ba": -0.57}, "in_equilibrium_with": ["solid LaTe from the Materials Project"]}}, "structure": {"cell": {"a": 7.016}, "sites": [["Ba", "4a", 0, 0, 0], ["Te", "4b", 0.5, 0.5, 0.5]], "relaxed_in": "r²SCAN+rVV10", "starting_structure": "a measured one from the Crystallography Open Database"}, "ground_state": {"method": "r²SCAN+rVV10", "program": "our DFT code", "energy_above_hull_meV_per_atom": 0, "magnetic_order": "none"}, "notes_on_the_results": {"notes": ["Aligned by the mean electrostatic potential, HSE06's valence-band top lies 0.26 eV below r²SCAN+rVV10's, and its conduction-band bottom 0.21 eV above r²SCAN+rVV10's, whose gap is 1.84 eV with the supercell's settings. These values leave out spin–orbit coupling, which narrows the ground state's gap by 0.26 eV. Unless it is said below, a deep level stays put while those edges move, so its depth changes by that edge's shift.", "The level (+1/0) is shallow: no deeper state of its electron was found by a search that began in PBEsol, and a hydrogen-like model with a calculated band mass of 0.36 free-electron masses binds it by roughly 0.04 eV.", "At a charge of +1, it has 6 Te at 3.31 Å, where Ba had 6 Te at 3.51 Å.", "Where La has a partly filled d or f shell, its levels are less sure, since r²SCAN misplaces such a shell. At a charge of −1 the extra electrons spread widely from each of the search's usual starting structures that settled in PBEsol, whose conduction band lies too low. So three distorted starting structures were relaxed again at a k-point where that band lies 0.22 eV higher. None gave a settled structure with those electrons localised in the gap. A DX centre isn't ruled out.", "With the Fermi level less than 1.88 eV above the valence-band top its energy is below zero, so it would form until it had pushed the Fermi level back."]}, "run_times": {"this_property": ["Our DFT code, r²SCAN single point, 2 runs (2 atoms): 5 s (5×5×5 k-mesh) and 5 s (432 k-points) on 4 vCPUs (AMD EPYC).", "Our DFT code, r²SCAN single point with band energies, 4 runs (2 atoms): from 3 s (5×5×5 k-mesh, bands at 12 k-points) to 5 s (6×6×6 k-mesh, bands at 4 k-points) on 4 vCPUs, summing to 16 s.", "Our DFT code, HSE06 single point with band energies (2 atoms, 5×5×5 k-mesh, bands at 1 k-point): 9 s on 16 vCPUs (AMD EPYC).", "Our DFT code, r²SCAN DFPT Γ-point phonons, permittivity and Born charges with their ground state (2 atoms, 6×6×6 k-mesh, further k-points of its own for the field's response): 11 s on 4 vCPUs (Intel Xeon 6975P-C).", "pydefect, finite-size charge corrections, 9 runs: 2 to 5 s each on 4 vCPUs (Intel Xeon), summing to 31 s.", "Its runs, timed or not, include those on the perfect crystal, and any on an element, but not those behind its hull of competing phases."]}}